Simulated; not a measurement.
{"formula": "MnRh4In3", "space_group": "P4/mmm", "property": "magnetocrystalline anisotropy and orbital moments", "method": {"name": "r²SCAN with spin–orbit coupling, in the projected form, by second variation, summed by tetrahedra", "program": "dft", "known_error": "On 20 ferromagnetic metals in our tests, given their measured structures and orders, it had the measured easy direction for 16 and the anisotropy constant within a factor of two for 10, but another order can reverse its sign. r²SCAN has no unique form for spins that can tilt. On 60 random magnets with small cells, in the DFT code but with smearing, older PAW data and coarser k-meshes, the spin–orbit part in its multicollinear form, which we trust less, differed from the projected form's by a median of 21%, and had the other sign for 6. In the projected form, second variation came within 10% of self-consistent runs for 56 of the 58 of those that had both."}, "notes": ["The anisotropy is for 0 K, and includes the dipolar energy. We haven't tested the orbital moments against measurements.", "The remaining notes are on the crystal's structure and ground state.", "r²SCAN can give a metal moments that are too large, or that the real one lacks, and can choose the wrong order."], "values": {"anisotropy_constant_MJ_per_m3": -0.22, "anisotropy_energy_meV_per_magnetic_atom": -0.17, "easy_plane_at_right_angles_to": "c", "direction_is_clear_of_the_k_point_error": true, "field_that_turns_it_out_of_the_plane_T": 1.3, "spin_magnetisation_T": 0.43, "orbital_moments_μB": {"spins along c": {"Mn": 0.02, "Rh": 0.004}, "spins along a": {"Mn": 0.019, "Rh": 0.003}}}, "structure": {"cell": {"a": 4.474, "c": 6.338}, "sites": [["Mn", "1a", 0, 0, 0], ["Rh", "4i", 0, 0.5, 0.2471], ["In", "1b", 0, 0, 0.5], ["In", "1c", 0.5, 0.5, 0], ["In", "1d", 0.5, 0.5, 0.5]], "relaxed_in": "r²SCAN", "starting_structure": "a calculated one from the Alexandria database"}, "ground_state": {"method": "r²SCAN", "program": "dft", "energy_above_hull_meV_per_atom": 0, "magnetic_order": "ferromagnetic"}, "notes_on_the_results": {"notes": ["Spin–orbit coupling is added to the collinear state by second variation. In r²SCAN the spin moments within atomic spheres are Mn 4.11, Rh 0.17 μB.", "The spins lie in the plane at right angles to c. Along c they cost 0.173 meV per magnetic atom more, so K = −0.219 MJ/m³, to within about 0.021 from the k-points and how they are summed.", "In meV per magnetic atom, the energy along a less that along c is made of −0.146 from spin–orbit coupling in second variation with smearing, −0.006 from removing the smearing and −0.021 from the dipolar fields between the atoms (without a sample's shape). Half the change in each element's spin–orbit energy is Mn +0.023, Rh −0.212, In +0.049. That splits what two elements cause together equally between them, and would add up to the first part if second order were exact.", "Orbital moments are means over a site's atoms, projected on orthogonalised (Löwdin) atomic orbitals, in second variation, and positive where parallel to the atom's spin.", "As a magnet it has no easy axis, and so no magnetic hardness.", "The dipolar part is summed over the spin density of the run without spin–orbit coupling. It leaves out each atom's field on itself, taking an atom to be all the points that lie nearest to it.", "In its projected form, r²SCAN sees the spin density only along the direction that is being tested, so a tilt of the spins away from that direction has no exchange field.", "The finest k-mesh has 3,456 points. The directions' energies are summed on it by tetrahedra, which have no smearing but converge more slowly with the k-mesh. The density, the spin and orbital moments and the elements' shares have a Gaussian smearing of 0.1 eV. The PAW data and the cutoff, of 528 eV, are the defaults of the DFT code."]}, "run_times": {"this_property": ["r²SCAN single point (8 atoms, 432 k-points, spin-polarised): 23 s on 4 vCPUs (Intel Xeon).", "NumPy and SciPy, dipolar sum over the spin density: 4 s on 4 vCPUs (Intel Xeon).", "r²SCAN single point with force-theorem magnetic anisotropy, continued from the converged state (8 atoms, 432 k-points, 3,456-point k-mesh for the non-self-consistent bands, spin-polarised): 3.4 min on 4 vCPUs (Intel Xeon).", "Together these used 15 vCPU-minutes."]}}